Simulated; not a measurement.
{"material": "amorphous SiO₂/largely crystalline HfO₂ with an oxide layer of 75% Nb and 25% Dy", "family": "dipole layers between amorphous silica and largely crystalline hafnia", "design": {"dopant": "Dy", "codopant": "Nb", "share": 75}, "added_cations_1e14_per_cm2": {"Dy": 1.81, "Nb": 5.44}, "method": "Learned potentials made this structure. NEP89 quenched the two films, and PET-MAD relaxed them, and then, with every mass set to 25 u, melted the middle of the stack at 5000 K, held it at 3200 K for 4.5 ps, cooled it to 1400 K in 9 ps and then to 100 K, and relaxed it. r²SCAN in our DFT code at 500 eV (PAW, Γ point, dipole correction) then relaxed it for up to 12 steps, towards 0.12 eV/Å. Atoms tagged 0 stayed where the potentials put them, and those tagged 2 moved as one body. The undoped stacks' and crystalline oxides' values were calculated beforehand in our DFT code, with the same PAW files. A threshold shift is the vacuum step of a blank, which is the same stack with a layer of HfO₂, less this stack's. The learned potential is poor for open 4f shells, so it melted Y in place of Dy, and only the DFT relaxation tells the two apart. There Dy is trivalent, with its 4f electrons held in the core, so their levels are left out of the gap.", "check_against_measurements": "This method missed its check: for six elements, differences between mean shifts were 0.32 V off, where 0.25 was allowed and predicting no change gives 0.44. That supports a large change's direction, and not its size. The other quantities are unchecked. Measured with Dy alone, in other stacks: about −0.25 V from a 1 nm cap, of which an unknown share reached the interface (Van Elshocht et al., Journal of Vacuum Science and Technology B 27, 209, 2009). No measured shift was compared for Nb.", "limits": "There is no silicon channel, gate metal or fixed charge, and the layer was put at the interface by hand. The potentials have no explicit long-range electrostatics. PET-MAD's energies favour large dipoles more than r²SCAN's do, so it probably exaggerates differences between layers. The slab's free faces can set its gap. The melt's height is fixed by an assumed volume for each oxide, which the added thickness mostly repeats.", "note": "This is one small glass. Its step scatters from glass to glass by 0.6 to 1.2 V, depending on the layer, so only the mean of many is a prediction. A state's shares are as our DFT code divides it among the atoms, and another division would give other shares.", "caution": "Some of these results are doubtful; see the notes after them.", "zero_of_the_shifts": "The blank only adds HfO₂ to HfO₂, which should shift nothing, yet its vacuum step lies 0.26 ± 0.05 V from that of the stack with no layer, for an unknown cause. So the zero of these shifts is unsure by about that much, and those from the blank were mostly more negative than the measured ones. This layer's mean shift is negative from the blank and positive from the stack with no layer, so the calculation doesn't show which way it moves a threshold.", "threshold_shift_of_all_cells_V": {"mean": -0.151, "standard_error": 0.07, "cells": 128, "mean_from_the_stack_with_no_layer": 0.113}, "r2SCAN": {"vacuum_step_hafnia_less_silica_eV": -1.138, "slab_gap_eV": 3.253, "highest_filled_state_shares": {"O": 0.93, "Si": 0.0, "Hf": 0.07, "Nb": 0.0, "Dy": 0.0}, "lowest_empty_state_shares": {"O": 0.34, "Si": 0.01, "Hf": 0.02, "Nb": 0.62, "Dy": 0.01}, "threshold_shift_V": 0.371, "largest_force_left_eV_per_angstrom": 0.089, "dopants": {"Dy": {"effective_coordination_number": 5.11, "oxygen_bond_angstrom": 2.267, "share_of_its_oxygens_on_Si": 0.45, "share_of_its_oxygens_on_Hf": 0.45}, "Nb": {"effective_coordination_number": 4.89, "oxygen_bond_angstrom": 1.943, "share_of_its_oxygens_on_Si": 0.23, "share_of_its_oxygens_on_Hf": 0.58}}, "Si_O_Si_bridges": 43, "oxygens_on_one_Si": 10, "O_O_bonds": 0}, "structure_from_the_learned_potentials": {"cell_angstrom": [10.5, 10.5, 30.0], "elements": "O Si Si O O Si Si O O Si O O O O O O Si Si O O O O O Si O O O O O Si O O Si Si Si O O O O O Si O Si O O Si O Si O O O O O O Si Si Si O Si O Si O O O O O Si Si Si O O O O O Hf O O O O O Hf O Hf O Hf O O O O Hf O O O O O Hf O Hf Hf O Hf O O Hf Hf O O O O Hf O O Hf O O Hf Hf O Hf Hf O Hf Hf O O O Hf O O O O Hf O Hf O O Hf Hf O O O O O O O Nb O Nb O O O Dy O Nb Nb O O Nb Nb O O O Dy O O O O O O O", "tags": "10001001011011011111001100001111101001110010110010011001110010110010011122221221212122121122222112222121121211221221121211111121211221122211111111111111111111111111111111", "positions_angstrom": [[10.487, 4.572, 12.129], [0.858, 0.258, 6.745], [0.683, 7.931, 6.397], [0.767, 7.976, 8.027], [6.5, 3.479, 18.753], [5.648, 7.048, 6.652], [1.409, 3.101, 6.81], [4.328, 7.33, 12.988], [6.904, 7.275, 5.599], [3.822, 0.962, 11.442], [10.484, 9.628, 12.307], [8.52, 2.298, 8.273], [9.013, 3.121, 13.695], [3.547, 3.858, 15.405], [2.857, 6.079, 8.117], [2.587, 0.162, 12.149], [3.3, 7.976, 14.034], [7.456, 3.589, 17.439], [8.962, 7.634, 11.457], [1.793, 8.865, 10.447], [10.346, 3.455, 6.552], [1.143, 9.414, 5.863], [1.628, 2.885, 10.919], [9.275, 9.206, 11.243], [4.306, 6.373, 5.996], [8.108, 4.556, 7.051], [7.948, 8.412, 7.684], [8.141, 2.042, 5.799], [7.953, 10.094, 11.599], [7.762, 2.666, 9.682], [8.066, 5.134, 12.055], [1.803, 5.471, 10.508], [5.046, 6.315, 11.962], [8.178, 8.204, 6.063], [6.591, 0.029, 10.804], [1.36, 10.481, 8.268], [1.685, 6.778, 5.869], [3.411, 1.292, 9.877], [6.387, 9.387, 9.677], [1.939, 8.349, 13.182], [8.206, 0.493, 6.353], [6.148, 6.028, 7.8], [9.043, 3.852, 12.273], [6.993, 0.261, 7.448], [5.156, 4.913, 12.845], [1.605, 9.395, 11.991], [1.627, 2.932, 8.397], [8.802, 3.104, 6.876], [9.906, 9.482, 9.772], [5.395, 8.51, 7.381], [6.852, 3.969, 9.302], [8.764, 2.912, 10.94], [4.242, 6.235, 10.547], [9.749, 0.4, 6.867], [2.838, 5.842, 6.523], [2.622, 2.699, 9.642], [7.936, 6.418, 11.09], [6.454, 6.94, 11.489], [6.639, 9.308, 8.116], [1.596, 1.596, 6.177], [1.461, 4.335, 11.628], [2.412, 4.269, 6.237], [5.188, 0.081, 11.614], [6.785, 1.466, 10.117], [9.667, 7.594, 5.874], [8.064, 9.692, 5.358], [3.169, 5.479, 9.611], [0.899, 9.18, 9.118], [7.376, 5.182, 8.368], [8.173, 6.088, 9.492], [2.428, 4.364, 12.94], [3.675, 3.933, 9.492], [4.608, 6.601, 22.83], [4.278, 8.351, 24.641], [3.13, 10.101, 24.215], [7.087, 4.851, 24.595], [8.571, 4.775, 20.282], [9.531, 8.354, 24.638], [7.13, 10.104, 22.636], [3.696, 9.636, 19.706], [0.466, 1.351, 23.109], [0.874, 6.63, 18.947], [5.723, 4.85, 23.117], [8.83, 10.245, 18.889], [3.133, 3.101, 24.213], [1.835, 4.856, 24.591], [8.509, 7.134, 15.106], [7.136, 6.595, 22.634], [9.074, 3.654, 17.742], [7.47, 10.214, 20.456], [4.606, 3.101, 22.822], [4.604, 10.104, 22.831], [9.857, 6.605, 22.826], [1.833, 1.351, 24.581], [9.53, 4.856, 24.642], [1.893, 10.292, 20.556], [3.85, 6.883, 19.807], [8.386, 6.602, 24.218], [5.721, 1.353, 23.12], [9.528, 1.347, 24.637], [8.384, 3.102, 24.224], [6.259, 10.248, 18.73], [1.88, 3.105, 22.629], [2.154, 3.011, 20.511], [4.658, 4.98, 19.434], [7.136, 3.102, 22.637], [3.285, 1.33, 20.788], [9.856, 3.105, 22.833], [0.772, 1.416, 20.993], [7.856, 0.132, 17.134], [9.85, 10.101, 22.82], [7.089, 8.351, 24.587], [10.249, 4.871, 18.919], [1.88, 10.098, 22.628], [1.885, 6.601, 22.629], [7.401, 3.06, 20.604], [7.42, 6.577, 20.48], [4.275, 1.356, 24.641], [4.971, 8.28, 18.733], [3.132, 6.6, 24.216], [6.001, 4.83, 21.016], [4.468, 1.01, 19.102], [2.037, 6.522, 20.602], [6.143, 6.433, 18.949], [0.686, 4.862, 20.905], [6.108, 7.84, 16.902], [0.471, 4.855, 23.114], [3.219, 4.76, 20.838], [1.837, 8.353, 24.586], [1.608, 10.143, 15.742], [1.098, 8.352, 21.041], [8.384, 10.101, 24.217], [7.086, 1.356, 24.596], [9.826, 8.373, 18.7], [6.11, 8.375, 20.778], [4.277, 4.847, 24.636], [0.47, 8.355, 23.11], [5.718, 8.352, 23.117], [8.67, 8.19, 20.385], [5.933, 1.365, 20.777], [3.861, 3.064, 19.085], [8.459, 1.472, 20.72], [0.922, 9.639, 18.836], [3.992, 9.325, 14.613], [2.44, 1.046, 18.249], [7.632, 6.826, 16.67], [7.101, 4.912, 16.565], [4.023, 3.582, 13.626], [7.511, 2.152, 16.681], [1.293, 3.516, 18.721], [4.385, 1.888, 16.912], [10.094, 8.95, 15.219], [1.372, 2.55, 16.164], [4.757, 0.357, 15.519], [2.225, 9.723, 17.378], [4.686, 1.783, 14.335], [0.585, 5.274, 16.78], [2.799, 3.048, 17.16], [1.981, 6.443, 16.853], [6.482, 10.363, 15.638], [0.712, 8.049, 16.841], [4.229, 10.001, 17.273], [9.718, 2.599, 15.66], [3.234, 5.13, 17.669], [4.023, 2.416, 12.081], [8.823, 6.499, 18.279], [3.107, 7.924, 17.671], [8.671, 8.703, 17.001], [9.375, 0.432, 15.82], [2.714, 6.908, 15.128]]}, "structure_after_r2SCAN": {"cell_angstrom": [10.5, 10.5, 30.0], "elements": "O Si Si O O Si Si O O Si O O O O O O Si Si O O O O O Si O O O O O Si O O Si Si Si O O O O O Si O Si O O Si O Si O O O O O O Si Si Si O Si O Si O O O O O Si Si Si O O O O O Hf O O O O O Hf O Hf O Hf O O O O Hf O O O O O Hf O Hf Hf O Hf O O Hf Hf O O O O Hf O O Hf O O Hf Hf O Hf Hf O Hf Hf O O O Hf O O O O Hf O Hf O O Hf Hf O O O O O O O Nb O Nb O O O Dy O Nb Nb O O Nb Nb O O O Dy O O O O O O O", "tags": "10001001011011011111001100001111101001110010110010011001110010110010011122221221212122121122222112222121121211221221121211111121211221122211111111111111111111111111111111", "positions_angstrom": [[10.59, 4.792, 11.875], [0.858, 0.258, 6.745], [0.683, 7.931, 6.397], [0.767, 7.976, 8.027], [7.022, 3.755, 18.396], [5.648, 7.048, 6.652], [1.409, 3.101, 6.81], [4.35, 7.634, 12.476], [6.904, 7.275, 5.599], [3.89, 1.066, 11.337], [10.558, 9.695, 12.283], [8.52, 2.298, 8.273], [9.344, 3.233, 13.542], [4.009, 4.129, 15.207], [2.857, 6.079, 8.117], [2.602, 0.323, 12.023], [3.603, 8.223, 13.768], [7.989, 3.826, 17.091], [9.155, 7.64, 11.383], [1.82, 8.872, 10.43], [10.346, 3.455, 6.552], [1.143, 9.414, 5.863], [1.721, 2.994, 10.872], [9.333, 9.233, 11.234], [4.306, 6.373, 5.996], [8.108, 4.556, 7.051], [7.948, 8.412, 7.684], [8.141, 2.042, 5.799], [7.983, 10.057, 11.606], [7.808, 2.7, 9.685], [8.147, 5.195, 12.013], [2.157, 5.593, 10.634], [5.186, 6.53, 11.669], [8.178, 8.204, 6.063], [6.638, 0.043, 10.81], [1.36, 10.481, 8.268], [1.685, 6.778, 5.869], [3.47, 1.333, 9.768], [6.402, 9.421, 9.673], [2.069, 8.594, 13.206], [8.206, 0.493, 6.353], [6.148, 6.028, 7.8], [9.214, 3.974, 12.145], [6.993, 0.261, 7.448], [5.204, 5.154, 12.56], [1.68, 9.515, 11.922], [1.627, 2.932, 8.397], [8.802, 3.104, 6.876], [9.928, 9.55, 9.763], [5.395, 8.51, 7.381], [6.852, 3.969, 9.302], [8.874, 3.002, 10.861], [4.566, 6.336, 10.188], [9.749, 0.4, 6.867], [2.838, 5.842, 6.523], [2.687, 2.75, 9.588], [8.082, 6.467, 11.028], [6.65, 7.117, 11.386], [6.639, 9.308, 8.116], [1.596, 1.596, 6.177], [1.608, 4.426, 11.62], [2.412, 4.269, 6.237], [5.214, 0.145, 11.578], [6.879, 1.487, 10.169], [9.667, 7.594, 5.874], [8.064, 9.692, 5.358], [3.353, 5.51, 9.544], [0.899, 9.18, 9.118], [7.376, 5.182, 8.368], [8.251, 6.075, 9.438], [2.453, 4.336, 13.007], [3.764, 3.95, 9.381], [5.198, 6.889, 22.445], [4.868, 8.638, 24.256], [3.72, 10.388, 23.83], [7.677, 5.139, 24.21], [9.13, 5.054, 19.932], [10.121, 8.641, 24.253], [7.72, 10.392, 22.251], [4.254, 9.894, 19.351], [1.056, 1.639, 22.724], [1.424, 6.89, 18.569], [6.312, 5.138, 22.732], [9.36, 10.513, 18.478], [3.722, 3.388, 23.828], [2.425, 5.144, 24.206], [9.012, 7.371, 14.743], [7.726, 6.883, 22.249], [9.599, 3.876, 17.438], [8.041, 10.498, 20.069], [5.196, 3.389, 22.437], [5.194, 10.391, 22.446], [10.447, 6.892, 22.44], [2.423, 1.639, 24.196], [10.12, 5.144, 24.257], [2.459, 10.573, 20.173], [4.425, 7.154, 19.459], [8.976, 6.889, 23.833], [6.311, 1.641, 22.735], [10.118, 1.634, 24.252], [8.974, 3.39, 23.838], [6.797, 10.504, 18.347], [2.47, 3.393, 22.244], [2.734, 3.271, 20.162], [5.211, 5.24, 19.069], [7.726, 3.389, 22.252], [3.862, 1.594, 20.447], [10.446, 3.393, 22.448], [1.344, 1.695, 20.614], [8.318, 0.317, 16.747], [10.44, 10.389, 22.435], [7.679, 8.638, 24.202], [10.787, 5.128, 18.572], [2.47, 10.386, 22.243], [2.475, 6.888, 22.244], [7.981, 3.336, 20.226], [7.961, 6.853, 20.094], [4.865, 1.643, 24.256], [5.504, 8.54, 18.362], [3.722, 6.888, 23.831], [6.574, 5.121, 20.637], [5.034, 1.271, 18.758], [2.605, 6.798, 20.223], [6.701, 6.693, 18.544], [1.253, 5.148, 20.526], [6.635, 8.116, 16.515], [1.061, 5.143, 22.729], [3.783, 5.036, 20.471], [2.427, 8.641, 24.2], [2.139, 10.447, 15.436], [1.672, 8.625, 20.655], [8.974, 10.388, 23.832], [7.676, 1.643, 24.211], [10.355, 8.632, 18.323], [6.674, 8.644, 20.393], [4.867, 5.134, 24.251], [1.06, 8.642, 22.725], [6.308, 8.64, 22.732], [9.223, 8.467, 20.008], [6.516, 1.636, 20.396], [4.41, 3.314, 18.749], [9.036, 1.75, 20.324], [1.437, 9.891, 18.481], [4.405, 9.522, 14.281], [2.973, 1.27, 17.968], [8.142, 7.069, 16.306], [7.667, 5.141, 16.2], [4.233, 3.76, 13.416], [8.047, 2.357, 16.386], [1.828, 3.746, 18.379], [4.908, 2.105, 16.606], [10.584, 9.144, 14.845], [1.902, 2.707, 15.852], [5.196, 0.58, 15.189], [2.732, 9.942, 17.038], [5.049, 2.036, 14.039], [1.11, 5.476, 16.461], [3.281, 3.246, 16.883], [2.496, 6.656, 16.561], [6.931, 10.645, 15.226], [1.254, 8.301, 16.477], [4.743, 10.223, 16.922], [10.238, 2.753, 15.414], [3.743, 5.387, 17.399], [4.1, 2.551, 11.894], [9.366, 6.747, 17.915], [3.633, 8.158, 17.325], [9.18, 8.918, 16.643], [9.864, 0.619, 15.458], [3.255, 7.061, 14.836]]}, "notes_on_the_results": {"known_limit": "Where our DFT code holds a lanthanide's 4f shell in the core, it uses pslibrary's PAW files with an added f projector. That projector was set by agreement with VASP, so a repeat in VASP isn't wholly independent. "}, "run_times": ["melt and quench of 2 cells with the learned potential PET-MAD, 64 runs (170 atoms): 2,602 to 6,623 s each on 4 vCPUs (AMD EPYC, Intel Xeon).", "r²SCAN relaxation in our DFT code, 128 runs (170 atoms): 112 to 731 s each on 16 vCPUs (AMD EPYC, Intel Xeon).", "HSE06 single point in our DFT code, 4 runs (170 atoms): 587 to 910 s each on 16 vCPUs (AMD EPYC, Intel Xeon)."]}